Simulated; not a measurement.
{"formula": "C8H24As6BiN2RbS12", "space_group": "R-3", "property": "electric field gradients and quadrupole couplings", "method": {"name": "r²SCAN+rVV10", "program": "dft", "known_error": "In our tests on 74 crystals, 83 quadrupole couplings of various elements lay typically 10% from the measured ones, and within 25% four times in five, though small ones can be far off."}, "notes": ["The gradients are for atoms at rest. Vzz is the tensor's principal value of largest size. A coupling is the size of eQVzz/h, for the isotope's tabulated quadrupole moment Q (Stone, IAEA, INDC(NDS)-0833, 2021, and for Bi arXiv:2503.19488). A site's number counts its element's sites in the structure's order. The gradients are calculated with harder PAW data than usual, which can change the gradients at elements other than Bi by about a tenth.", "Spin–orbit coupling is left out, which can move the gradients at and beside Bi. In our tests it moved some heavy elements' by next to nothing, and Bi's in Bi₂Se₃ by over half.", "Our tests had no ²H, and no ¹⁴N in a molecule. Where water or a CH₃, NH₃ or NH₄ group turns, a measured coupling is an average, and can be far smaller.", "The remaining notes are on the crystal's structure and ground state.", "Without spin–orbit coupling, the gap in r²SCAN+rVV10 of a compound of Pb, Bi or Po can be far wider than the real one, as it is in PbTe and Bi₂Te₃.", "With spin–orbit coupling a gap in r²SCAN+rVV10 is usually too narrow, so it needn't be nearer the real one than the gap without."], "values": {"sites": {"Rb": {"Vzz_1e21_V_per_m2": -8.03, "asymmetry": 0.0, "isotope": "87Rb", "quadrupole_coupling_size_MHz": 25.9, "highest_NQR_line_MHz": 13.0}, "Bi": {"Vzz_1e21_V_per_m2": 2.97, "asymmetry": 0.0, "Vzz_axis": "along c", "isotope": "209Bi", "quadrupole_coupling_size_MHz": 30.3, "highest_NQR_line_MHz": 5.05}, "C1": {"Vzz_1e21_V_per_m2": 4.6, "asymmetry": 0.0}, "C2": {"Vzz_1e21_V_per_m2": 4.21, "asymmetry": 0.13}, "As": {"Vzz_1e21_V_per_m2": -19.7, "asymmetry": 0.25, "isotope": "75As", "quadrupole_coupling_size_MHz": 148, "highest_NQR_line_MHz": 74.9}, "N": {"Vzz_1e21_V_per_m2": -0.45, "asymmetry": 0.0, "isotope": "14N", "quadrupole_coupling_size_MHz": 0.221, "highest_NQR_line_MHz": 0.166}, "H1": {"Vzz_1e21_V_per_m2": 2.59, "asymmetry": 0.11, "isotope": "2H", "quadrupole_coupling_size_MHz": 0.179, "highest_NQR_line_MHz": 0.139}, "H2": {"Vzz_1e21_V_per_m2": 2.58, "asymmetry": 0.1, "isotope": "2H", "quadrupole_coupling_size_MHz": 0.178, "highest_NQR_line_MHz": 0.138}, "H3": {"Vzz_1e21_V_per_m2": 2.61, "asymmetry": 0.1, "isotope": "2H", "quadrupole_coupling_size_MHz": 0.18, "highest_NQR_line_MHz": 0.14}, "H4": {"Vzz_1e21_V_per_m2": 2.65, "asymmetry": 0.1, "isotope": "2H", "quadrupole_coupling_size_MHz": 0.183, "highest_NQR_line_MHz": 0.142}, "S1": {"Vzz_1e21_V_per_m2": 16.5, "asymmetry": 0.52, "isotope": "33S", "quadrupole_coupling_size_MHz": 27.7, "highest_NQR_line_MHz": 14.4}, "S2": {"Vzz_1e21_V_per_m2": -15.7, "asymmetry": 0.36, "isotope": "33S", "quadrupole_coupling_size_MHz": 26.3, "highest_NQR_line_MHz": 13.5}}}, "structure": {"cell": {"a": 9.759, "c": 27.915}, "sites": [["Rb", "3a", 0, 0, 0], ["Bi", "3b", 0, 0, 0.5], ["C", "6c", 0, 0, 0.2565], ["C", "18f", 0.0317, 0.1574, 0.672], ["As", "18f", 0.0467, 0.2174, 0.1395], ["N", "6c", 0, 0, 0.3101], ["H", "18f", 0.0212, 0.1149, 0.2442], ["H", "18f", 0.021, 0.153, 0.6332], ["H", "18f", 0.0522, 0.8154, 0.3108], ["H", "18f", 0.088, 0.5725, 0.3495], ["S", "18f", 0.0202, 0.2462, 0.4412], ["S", "18f", 0.048, 0.2308, 0.903]], "relaxed_in": "r²SCAN+rVV10", "starting_structure": "a calculated one from the Materials Project"}, "ground_state": {"method": "r²SCAN+rVV10", "program": "dft", "energy_above_hull_meV_per_atom": 51, "magnetic_order": "none"}, "notes_on_the_results": {"notes": ["By Löwdin's projections, Bi's p orbital along the axis of Vzz holds 0.71 electrons, and the two across it 0.71 each on average. These counts move charge from anions to cations, so they compare only between sites with like neighbours, and to about 0.03 electron. In our tests an imbalance of under 0.2 electron followed the gradient poorly."]}, "run_times": {"this_property": ["r²SCAN+rVV10 single point with electric field gradients (54 atoms, 4×4×4 k-mesh, 800 eV cutoff): 52 s on 16 vCPUs (AMD EPYC).", "r²SCAN+rVV10 single point (54 atoms, 4×4×4 k-mesh): 34 s on 16 vCPUs (AMD EPYC).", "Together these used 23 vCPU-minutes."]}}